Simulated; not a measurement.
{"formula": "C18H48Ge5", "space_group": "R3", "property": "Bader charges", "method": {"name": "r²SCAN+rVV10, with Bader's analysis of the density", "program": "our DFT code", "known_error": "In our tests on over 100 crystals, our DFT code's and VASP's mean charges of an element differed by 0.01 e in the median, and by about 0.3 e at most, in perchlorates, where our DFT code's match a calculation with all the electrons."}, "notes": ["Sites are numbered by element in the order of the structure's list, and are given only where an element's atoms differ by 0.05 e or more.", "A Bader charge is not an oxidation state: in a salt it's usually smaller, and in an alloy it also counts how the atoms share the space.", "Our own script averages the atoms' charges, and gives any maximum of the density on a bond between two like atoms of a non-metal or metalloid to those atoms.", "The remaining notes are on the crystal's structure and ground state.", "In a crystal of molecules, the gap in r²SCAN+rVV10 was typically 35 to 45% narrower than by G₀W₀ in our tests."], "values": {"mean_charges_e": {"Ge": 0.9, "C": -0.27, "H": 0.01}, "charges_of_unlike_sites_e": {"Ge1": 1.13, "Ge2": -0.17, "Ge3": 1.18, "C1": -0.31, "C2": -0.43, "C3": -0.43, "C4": -0.01, "C5": -0.43, "C6": -0.02}, "mean_basin_volumes_Å3": {"Ge": 16.5, "C": 11.3, "H": 7.3}}, "structure": {"cell": {"a": 14.4, "c": 10.779}, "sites": [["Ge", "3a", 0, 0, 0], ["Ge", "3a", 0, 0, 0.2257], ["Ge", "9b", 0.0607, 0.1761, 0.3145], ["C", "9b", 0.0223, 0.8811, 0.9441], ["C", "9b", 0.0302, 0.1635, 0.493], ["C", "9b", 0.0524, 0.7839, 0.2942], ["C", "9b", 0.0539, 0.8875, 0.8079], ["C", "9b", 0.0803, 0.4062, 0.9111], ["C", "9b", 0.1849, 0.7443, 0.6396], ["H", "9b", 0.0118, 0.2713, 0.1465], ["H", "9b", 0.005, 0.3606, 0.9617], ["H", "9b", 0.04, 0.1696, 0.7865], ["H", "9b", 0.0443, 0.7617, 0.1963], ["H", "9b", 0.0558, 0.1123, 0.5379], ["H", "9b", 0.0634, 0.819, 0.7832], ["H", "9b", 0.0734, 0.243, 0.535], ["H", "9b", 0.0886, 0.8882, 1.0014], ["H", "9b", 0.1041, 0.7583, 0.339], ["H", "9b", 0.1011, 0.6935, 1.0038], ["H", "9b", 0.1142, 0.1068, 0.7465], ["H", "9b", 0.1065, 0.733, 0.613], ["H", "9b", 0.1269, 0.3658, 0.9212], ["H", "9b", 0.1859, 0.0555, 0.5095], ["H", "9b", 0.1967, 0.7644, 0.7382], ["H", "9b", 0.1859, 0.4317, 0.5888]], "relaxed_in": "r²SCAN+rVV10", "starting_structure": "a measured one from the Crystallography Open Database"}, "ground_state": {"method": "r²SCAN+rVV10", "program": "our DFT code", "energy_above_hull_meV_per_atom": 69, "magnetic_order": "none"}, "run_times": {"this_property": ["Our DFT code, r²SCAN+rVV10 single point with Bader charges (71 atoms, 4×4×4 k-mesh): 63 s on 16 vCPUs (Intel Xeon)."]}}